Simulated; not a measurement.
{"material": "amorphous SiO₂/largely crystalline HfO₂ with an oxide layer of 75% Ba and 25% Tb", "family": "dipole layers between amorphous silica and largely crystalline hafnia", "design": {"dopant": "Tb", "codopant": "Ba", "share": 75}, "added_cations_1e14_per_cm2": {"Ba": 5.44, "Tb": 1.81}, "method": "Learned potentials made this structure. NEP89 quenched the two films, and PET-MAD relaxed them, and then, with every mass set to 25 u, melted the middle of the stack at 5000 K, held it at 3200 K for 4.5 ps, cooled it to 1400 K in 9 ps and then to 100 K, and relaxed it. r²SCAN in our DFT code at 500 eV (PAW, Γ point, dipole correction) then relaxed it for up to 12 steps, towards 0.12 eV/Å. Atoms tagged 0 stayed where the potentials put them, and those tagged 2 moved as one body. The undoped stacks' and crystalline oxides' values were calculated beforehand in our DFT code, with the same PAW files. A threshold shift is the vacuum step of a blank, which is the same stack with a layer of HfO₂, less this stack's. The learned potential is poor for open 4f shells, so it melted Y in place of Tb, and only the DFT relaxation tells the two apart. There Tb is trivalent, with its 4f electrons held in the core, so their levels are left out of the gap.", "check_against_measurements": "This method missed its check: for six elements, differences between mean shifts were 0.32 V off, where 0.25 was allowed and predicting no change gives 0.44. That supports a large change's direction, and not its size. The other quantities are unchecked. No measured shift was compared for Ba. No measured shift was compared for Tb.", "limits": "There is no silicon channel, gate metal or fixed charge, and the layer was put at the interface by hand. The potentials have no explicit long-range electrostatics. PET-MAD's energies favour large dipoles more than r²SCAN's do, so it probably exaggerates differences between layers. The slab's free faces can set its gap. The melt's height is fixed by an assumed volume for each oxide, which the added thickness mostly repeats.", "note": "This is one small glass. Its step scatters from glass to glass by 0.6 to 1.2 V, depending on the layer, so only the mean of many is a prediction. A state's shares are as our DFT code divides it among the atoms, and another division would give other shares.", "caution": "Some of these results are doubtful; see the notes after them.", "zero_of_the_shifts": "The blank only adds HfO₂ to HfO₂, which should shift nothing, yet its vacuum step lies 0.26 ± 0.05 V from that of the stack with no layer, for an unknown cause. So the zero of these shifts is unsure by about that much, and those from the blank were mostly more negative than the measured ones.", "threshold_shift_of_all_cells_V": {"mean": -1.059, "standard_error": 0.084, "cells": 127, "mean_from_the_stack_with_no_layer": -0.798}, "r2SCAN": {"vacuum_step_hafnia_less_silica_eV": -1.042, "slab_gap_eV": 3.421, "highest_filled_state_shares": {"O": 0.94, "Si": 0.0, "Hf": 0.01, "Ba": 0.03, "Tb": 0.03}, "lowest_empty_state_shares": {"O": 0.39, "Si": 0.0, "Hf": 0.61, "Ba": 0.0, "Tb": 0.0}, "threshold_shift_V": -0.639, "largest_force_left_eV_per_angstrom": 0.112, "dopants": {"Ba": {"effective_coordination_number": 5.19, "oxygen_bond_angstrom": 2.651, "share_of_its_oxygens_on_Si": 0.54, "share_of_its_oxygens_on_Hf": 0.54}, "Tb": {"effective_coordination_number": 4.23, "oxygen_bond_angstrom": 2.2, "share_of_its_oxygens_on_Si": 0.38, "share_of_its_oxygens_on_Hf": 0.5}}, "Si_O_Si_bridges": 41, "oxygens_on_one_Si": 14, "O_O_bonds": 0}, "structure_from_the_learned_potentials": {"cell_angstrom": [10.5, 10.5, 30.0], "elements": "O O Si O O Si O Si Si O O O Si O O O O O O O O O O Si O O O O O Si Si O Si Si O O O O Si O O O O Si Si O Si Si Si O O Si Si O Si O O O Si O O O Si O Si O O Si O O O Si O O Hf O O O Hf O Hf O O O O O O Hf O O Hf O O O O O Hf O Hf O Hf O Hf O Hf Hf O Hf Hf Hf O Hf O O Hf O O Hf O Hf O Hf O O O O O O O O Hf Hf O Hf O O O O Hf O Hf O O O Ba O O O O Tb O Ba Ba O Tb Ba O O Ba Ba O", "tags": "10111001000001111011110001100110010111100010001010000010110100100001101012122121121112211211112112221122221222212121212211221221111211122221121211111111111111111", "positions_angstrom": [[6.369, 7.022, 11.082], [4.267, 9.809, 8.983], [3.443, 1.139, 12.145], [9.888, 0.76, 17.718], [2.549, 2.143, 12.982], [1.011, 0.326, 6.936], [6.202, 9.382, 7.063], [8.298, 9.702, 13.28], [4.406, 6.244, 7.404], [1.91, 1.123, 5.834], [3.037, 5.492, 7.795], [6.726, 3.792, 5.375], [10.164, 8.204, 6.823], [1.142, 6.503, 10.161], [0.737, 9.096, 18.73], [3.33, 10.13, 12.746], [8.924, 3.934, 11.339], [7.624, 4.59, 7.793], [2.312, 9.028, 10.554], [6.9, 0.058, 13.552], [4.996, 1.598, 12.374], [2.978, 1.01, 10.543], [8.337, 10.475, 8.053], [10.288, 6.881, 9.364], [7.386, 8.302, 9.102], [1.999, 4.074, 9.579], [8.013, 8.938, 11.819], [5.408, 3.419, 7.657], [9.9, 5.67, 8.359], [2.759, 8.758, 12.102], [4.862, 6.515, 11.63], [10.489, 1.35, 7.641], [3.357, 1.663, 6.361], [2.206, 5.334, 10.613], [8.288, 2.269, 6.721], [1.884, 4.88, 12.118], [3.734, 5.949, 10.578], [6.685, 2.654, 14.139], [7.688, 7.884, 10.626], [9.252, 4.658, 5.871], [2.946, 2.609, 7.642], [0.332, 9.541, 6.21], [4.108, 7.824, 12.276], [2.288, 4.052, 7.97], [7.985, 3.82, 6.403], [8.599, 2.178, 9.357], [7.918, 2.963, 10.602], [4.647, 9.438, 7.442], [2.803, 10.212, 9.547], [0.233, 6.815, 6.188], [1.908, 10.267, 8.16], [6.268, 4.406, 8.646], [8.918, 1.454, 7.96], [4.84, 5.424, 6.039], [6.524, 1.553, 12.973], [10.433, 8.205, 8.437], [1.574, 8.196, 13.013], [6.569, 3.778, 10.088], [7.622, 9.087, 7.716], [9.082, 7.014, 10.496], [4.16, 0.255, 6.589], [5.475, 5.844, 8.613], [9.603, 0.695, 19.308], [4.175, 7.852, 7.195], [10.364, 5.351, 6.826], [8.543, 8.26, 6.664], [1.026, 4.237, 6.969], [7.809, 7.798, 15.84], [10.466, 5.967, 18.869], [4.233, 2.712, 5.445], [7.467, 1.814, 11.668], [5.255, 3.833, 6.06], [1.296, 4.308, 16.244], [6.682, 0.738, 24.565], [6.829, 2.609, 20.435], [6.685, 4.237, 24.575], [1.431, 0.736, 24.565], [8.617, 9.879, 19.591], [2.726, 9.478, 24.196], [5.57, 7.706, 21.009], [6.782, 5.963, 20.545], [9.452, 2.485, 22.806], [6.098, 0.751, 20.867], [0.76, 2.738, 19.004], [2.888, 4.276, 20.698], [9.123, 7.737, 24.617], [6.73, 5.984, 22.613], [4.311, 4.137, 19.001], [2.759, 0.522, 20.655], [6.727, 9.487, 22.608], [1.599, 5.924, 20.45], [3.972, 4.286, 16.951], [5.56, 9.187, 18.873], [7.984, 7.498, 20.097], [6.731, 2.494, 22.611], [3.247, 6.307, 14.858], [9.725, 3.978, 19.235], [1.479, 5.982, 22.613], [2.729, 2.481, 24.199], [6.683, 7.738, 24.566], [6.757, 9.37, 20.395], [8.064, 4.425, 20.334], [7.978, 9.484, 24.191], [4.199, 9.48, 22.806], [0.065, 0.735, 23.091], [7.979, 2.483, 24.195], [0.769, 6.826, 15.952], [7.979, 5.984, 24.198], [2.727, 5.979, 24.2], [0.064, 7.734, 23.092], [3.872, 7.731, 24.623], [2.613, 5.793, 16.722], [3.877, 4.23, 24.625], [8.652, 2.042, 19.617], [5.313, 7.732, 23.095], [2.852, 7.804, 20.377], [4.201, 5.982, 22.812], [9.959, 5.274, 16.077], [1.43, 7.731, 24.568], [0.068, 4.235, 23.096], [6.047, 2.964, 18.675], [1.647, 9.441, 20.5], [9.123, 0.732, 24.616], [9.45, 9.486, 22.8], [5.55, 4.195, 20.962], [3.871, 0.726, 24.618], [1.481, 2.491, 22.612], [8.777, 8.151, 17.149], [2.833, 5.795, 18.787], [0.154, 0.636, 20.634], [9.65, 7.919, 19.0], [5.318, 4.234, 23.099], [3.593, 7.644, 17.19], [2.037, 2.407, 20.488], [0.269, 7.705, 20.941], [4.203, 2.484, 22.812], [1.477, 9.482, 22.609], [9.126, 4.232, 24.619], [5.312, 0.732, 23.093], [5.541, 5.985, 18.967], [4.35, 7.619, 19.016], [1.434, 4.234, 24.574], [6.289, 8.267, 15.869], [9.451, 5.984, 22.809], [0.089, 2.531, 12.68], [3.401, 2.403, 19.005], [9.059, 3.959, 17.328], [8.137, 6.216, 15.599], [10.09, 4.849, 14.166], [1.375, 6.213, 13.739], [8.462, 8.516, 14.441], [7.794, 5.469, 13.062], [7.531, 1.943, 16.765], [0.298, 4.366, 20.995], [4.172, 8.528, 15.298], [2.167, 1.866, 16.929], [5.259, 5.442, 12.725], [9.571, 0.144, 13.429], [0.431, 9.458, 15.734], [4.207, 3.796, 14.187], [2.909, 10.108, 15.767]]}, "structure_after_r2SCAN": {"cell_angstrom": [10.5, 10.5, 30.0], "elements": "O O Si O O Si O Si Si O O O Si O O O O O O O O O O Si O O O O O Si Si O Si Si O O O O Si O O O O Si Si O Si Si Si O O Si Si O Si O O O Si O O O Si O Si O O Si O O O Si O O Hf O O O Hf O Hf O O O O O O Hf O O Hf O O O O O Hf O Hf O Hf O Hf O Hf Hf O Hf Hf Hf O Hf O O Hf O O Hf O Hf O Hf O O O O O O O O Hf Hf O Hf O O O O Hf O Hf O O O Ba O O O O Tb O Ba Ba O Tb Ba O O Ba Ba O", "tags": "10111001000001111011110001100110010111100010001010000010110100100001101012122121121112211211112112221122221222212121212211221221111211122221121211111111111111111", "positions_angstrom": [[6.295, 7.065, 11.06], [4.267, 9.809, 8.983], [3.302, 1.112, 12.105], [9.442, 0.451, 17.493], [2.388, 2.063, 12.977], [1.011, 0.326, 6.936], [6.202, 9.382, 7.063], [8.071, 9.635, 13.277], [4.406, 6.244, 7.404], [1.91, 1.123, 5.834], [3.037, 5.492, 7.795], [6.726, 3.792, 5.375], [10.164, 8.204, 6.823], [1.099, 6.48, 10.207], [0.302, 8.799, 18.507], [3.254, 10.1, 12.685], [8.887, 3.808, 11.369], [7.624, 4.59, 7.793], [2.28, 8.984, 10.493], [6.651, -0.025, 13.449], [4.849, 1.607, 12.259], [2.869, 0.999, 10.502], [8.337, 10.475, 8.053], [10.288, 6.881, 9.364], [7.386, 8.302, 9.102], [1.983, 4.061, 9.563], [7.98, 8.974, 11.755], [5.408, 3.419, 7.657], [9.9, 5.67, 8.359], [2.67, 8.734, 12.054], [4.784, 6.532, 11.589], [10.489, 1.35, 7.641], [3.357, 1.663, 6.361], [2.181, 5.301, 10.608], [8.288, 2.269, 6.721], [1.878, 4.803, 12.095], [3.676, 5.976, 10.517], [6.564, 2.589, 14.006], [7.652, 7.879, 10.615], [9.252, 4.658, 5.871], [2.946, 2.609, 7.642], [0.332, 9.541, 6.21], [4.014, 7.803, 12.28], [2.288, 4.052, 7.97], [7.985, 3.82, 6.403], [8.599, 2.178, 9.357], [7.868, 2.893, 10.595], [4.647, 9.438, 7.442], [2.787, 10.19, 9.531], [0.233, 6.815, 6.188], [1.908, 10.267, 8.16], [6.268, 4.406, 8.646], [8.918, 1.454, 7.96], [4.84, 5.424, 6.039], [6.366, 1.487, 12.86], [10.433, 8.205, 8.437], [1.474, 8.183, 12.946], [6.559, 3.781, 10.09], [7.622, 9.087, 7.716], [9.048, 6.998, 10.481], [4.16, 0.255, 6.589], [5.475, 5.844, 8.613], [9.167, 0.383, 19.08], [4.175, 7.852, 7.195], [10.364, 5.351, 6.826], [8.543, 8.26, 6.664], [1.026, 4.237, 6.969], [7.441, 7.582, 15.666], [10.039, 5.657, 18.594], [4.233, 2.712, 5.445], [7.338, 1.697, 11.564], [5.255, 3.833, 6.06], [0.88, 4.077, 16.135], [6.226, 0.414, 24.298], [6.389, 2.29, 20.163], [6.23, 3.914, 24.307], [0.975, 0.412, 24.298], [8.19, 9.572, 19.383], [2.271, 9.154, 23.929], [5.123, 7.384, 20.745], [6.358, 5.644, 20.283], [8.997, 2.162, 22.538], [5.664, 0.434, 20.605], [0.329, 2.405, 18.743], [2.452, 3.98, 20.458], [8.668, 7.414, 24.35], [6.275, 5.66, 22.346], [3.899, 3.846, 18.773], [2.34, 0.225, 20.41], [6.271, 9.164, 22.34], [1.167, 5.615, 20.203], [3.569, 4.037, 16.724], [5.137, 8.885, 18.629], [7.547, 7.189, 19.873], [6.276, 2.17, 22.344], [2.879, 6.099, 14.679], [9.295, 3.652, 18.972], [1.023, 5.658, 22.346], [2.273, 2.158, 23.932], [6.227, 7.415, 24.299], [6.323, 9.059, 20.146], [7.623, 4.108, 20.049], [7.523, 9.16, 23.924], [3.743, 9.156, 22.538], [-0.391, 0.412, 22.824], [7.524, 2.16, 23.928], [0.427, 6.618, 15.796], [7.524, 5.661, 23.931], [2.272, 5.656, 23.933], [-0.392, 7.411, 22.825], [3.417, 7.408, 24.356], [2.216, 5.565, 16.532], [3.421, 3.906, 24.358], [8.218, 1.731, 19.367], [4.858, 7.408, 22.828], [2.415, 7.508, 20.161], [3.746, 5.658, 22.545], [9.598, 5.076, 15.941], [0.975, 7.408, 24.301], [-0.388, 3.911, 22.828], [5.619, 2.648, 18.41], [1.238, 9.149, 20.263], [8.668, 0.408, 24.349], [8.995, 9.162, 22.532], [5.108, 3.88, 20.692], [3.416, 0.403, 24.351], [1.026, 2.168, 22.345], [8.389, 7.889, 16.98], [2.433, 5.525, 18.577], [-0.284, 0.33, 20.399], [9.227, 7.606, 18.821], [4.862, 3.91, 22.832], [3.189, 7.398, 16.987], [1.598, 2.108, 20.231], [-0.174, 7.383, 20.687], [3.748, 2.16, 22.544], [1.022, 9.159, 22.342], [8.671, 3.909, 24.352], [4.857, 0.408, 22.826], [5.133, 5.684, 18.703], [3.938, 7.318, 18.813], [0.979, 3.911, 24.306], [5.929, 8.066, 15.67], [8.996, 5.661, 22.542], [-0.097, 2.39, 12.799], [2.982, 2.12, 18.769], [8.653, 3.677, 17.069], [7.765, 6.007, 15.405], [9.822, 4.708, 14.027], [1.026, 6.159, 13.559], [8.147, 8.355, 14.325], [7.634, 5.383, 12.895], [7.185, 1.639, 16.509], [-0.139, 4.049, 20.726], [3.805, 8.31, 15.106], [1.854, 1.69, 16.641], [5.15, 5.432, 12.653], [9.301, 0.097, 13.601], [0.103, 9.245, 15.752], [4.059, 3.774, 14.067], [2.567, 9.912, 15.635]]}, "notes_on_the_results": {"known_limit": "Where our DFT code holds a lanthanide's 4f shell in the core, it uses pslibrary's PAW files with an added f projector. That projector was set by agreement with VASP, so a repeat in VASP isn't wholly independent. "}, "run_times": ["melt and quench of 2 cells with the learned potential PET-MAD, 64 runs (161 atoms): 2,252 to 5,806 s each on 4 vCPUs (AMD EPYC, Intel Xeon).", "r²SCAN relaxation in our DFT code, 127 runs (161 atoms): 147 to 1,047 s each on 16 vCPUs (AMD EPYC, Intel Xeon).", "HSE06 single point in our DFT code, 4 runs (161 atoms): 501 to 868 s each on 16 vCPUs (AMD EPYC, Intel Xeon)."]}